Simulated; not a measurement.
{"formula": "NaMgH3", "space_group": "Pnma", "property": "Seebeck coefficient against doping and temperature", "of": {"carriers": "holes"}, "method": {"name": "Boltzmann equation at a constant relaxation time, on r²SCAN's bands with spin–orbit coupling", "program": "The DFT code and BoltzTraP2 26.3.1", "known_error": "In our only tests with gaps over 1 eV in r²SCAN, on three oxides and TiCoSb, whose gaps reach 2.2 eV, it fell short of all 14 measured coefficients, typically by a third."}, "notes": ["BoltzTraP2 interpolated the bands from 158 k-points that symmetry leaves distinct, and misses further points near the edges by about 1 meV.", "Each mass is that of one parabolic band with as many holes and the same conductivity or Seebeck coefficient.", "The values without an axis are for grains of all orientations side by side.", "While one sign of carrier conducts, the coefficient depends on how the relaxation time changes with energy, and not on its length. The second set of values has scattering in proportion to the density of states, which in doped crystals missed measurements by more, nearly always falling short, and sometimes had the wrong sign.", "Doping only moves the Fermi level in the static crystal's bands, which is crude at 10²¹ per cm³. Phonon drag and polarons are left out, and whether the crystal can be so doped or so heated isn't calculated.", "The remaining notes are on the crystal's structure and ground state.", "The gap in r²SCAN is typically 20 to 30% too narrow, by our tests."], "values": {"net_doping_per_cm3": [1e+18, 1e+19, 1e+20, 1e+21], "seebeck_coefficient_microvolt_per_K": {"300 K": [535, 338, 157, 82], "600 K": [656, 458, 271, 142], "900 K": [740, 542, 348, 182]}, "seebeck_coefficient_with_scattering_by_density_of_states_microvolt_per_K": {"300 K": [485, 290, 115, -9], "600 K": [571, 374, 182, 38], "900 K": [632, 434, 240, 80]}, "seebeck_coefficient_by_axis_microvolt_per_K": {"a": {"300 K": [537, 340, 158, 77], "600 K": [653, 456, 267, 134], "900 K": [732, 534, 340, 172]}, "b": {"300 K": [530, 334, 153, 101], "600 K": [668, 472, 287, 168], "900 K": [767, 569, 376, 209]}, "c": {"300 K": [536, 340, 157, 75], "600 K": [650, 453, 264, 131], "900 K": [728, 530, 336, 169]}}, "conductivity_over_relaxation_time_1e18_per_ohm_m_s": {"300 K": [0.021, 0.21, 2.1, 19], "600 K": [0.021, 0.21, 2.0, 19], "900 K": [0.019, 0.19, 1.9, 18]}, "conductivity_over_relaxation_time_by_axis_1e18_per_ohm_m_s": {"a": {"300 K": [0.025, 0.25, 2.5, 22], "600 K": [0.024, 0.24, 2.4, 21], "900 K": [0.022, 0.22, 2.2, 20]}, "b": {"300 K": [0.015, 0.15, 1.5, 14], "600 K": [0.015, 0.15, 1.4, 15], "900 K": [0.015, 0.15, 1.5, 15]}, "c": {"300 K": [0.024, 0.24, 2.4, 21], "600 K": [0.023, 0.23, 2.3, 20], "900 K": [0.021, 0.21, 2.0, 18]}}, "fermi_level_below_the_valence_band_top_eV": {"300 K": [-0.1, -0.03, 0.05, 0.21], "600 K": [-0.25, -0.13, 0.0, 0.18], "900 K": [-0.44, -0.26, -0.08, 0.14]}, "conductivity_mass_in_electron_masses": {"300 K": [1.3, 1.3, 1.3, 1.5], "600 K": [1.4, 1.4, 1.4, 1.5], "900 K": [1.5, 1.5, 1.5, 1.6]}, "seebeck_mass_in_electron_masses": {"300 K": [1.4, 1.4, 1.4, 2.9], "600 K": [1.8, 1.8, 1.9, 2.8], "900 K": [2.2, 2.2, 2.3, 2.7]}, "highest_power_factor_over_relaxation_time_1e10_W_per_m_K2_s": {"300 K": 13, "600 K": 38, "900 K": 58}, "doping_at_that_power_factor_per_cm3": {"300 K": 1e+21, "600 K": 1e+21, "900 K": 1e+21}, "seebeck_coefficient_at_that_power_factor_microvolt_per_K": {"300 K": 82, "600 K": 142, "900 K": 182}, "with_a_coefficient_of_at_least_100_microvolt_per_K": {"highest_power_factor_over_relaxation_time_1e10_W_per_m_K2_s": {"300 K": 5.7}, "doping_at_that_power_factor_per_cm3": {"300 K": 3e+20}, "seebeck_coefficient_at_that_power_factor_microvolt_per_K": {"300 K": 101}}, "gap_of_these_bands_eV": 4.14}, "structure": {"cell": {"a": 5.414, "b": 7.604, "c": 5.333}, "sites": [["Na", "4c", 0.0317, 0.25, 0.494], ["Mg", "4a", 0, 0, 0], ["H", "4c", -0.0245, 0.25, 0.92], ["H", "8d", 0.2074, 0.5418, 0.7062]], "relaxed_in": "r²SCAN", "starting_structure": "a measured one, of the deuterated compound, from the Crystallography Open Database"}, "ground_state": {"method": "r²SCAN", "program": "dft", "energy_above_hull_meV_per_atom": 0, "magnetic_order": "none"}, "notes_on_the_results": {"notes": ["The bands have a gap of 4.14 eV, against a gap of 4.14 eV without spin–orbit coupling.", "Within 0.3 eV of their top, the valence bands have maxima at Γ (one valley) and at the zone-boundary point k = (0.5, 0, 0.5) (one valley, shared by 2 bands, 0.20 eV lower). Here k is in the reciprocal axes of the conventional cell. Valleys with a barrier of under 15 meV between them count as one.", "The highest power factor is sought among the dopings of 10¹⁷ to 10²¹ per cm³ that give the coefficient the carriers' own sign, and leave the Fermi level within 0.5 eV of the gap. At 300, 600 and 900 K it is still rising at one of those limits. At 300 K its coefficient is under 100 μV/K in size, so the carriers' own conduction of heat would leave a poor thermoelectric."]}, "run_times": {"this_property": ["r²SCAN+SOC single point with band energies, 3 runs (20 atoms, 36 k-points): from 12 s (bands at 29 k-points) to 23 s (bands at 104 k-points) on 16 vCPUs (Intel Xeon), summing to 51 s.", "BoltzTraP2, band interpolation and Boltzmann transport (20 atoms, 8 bands, 158 irreducible k-points): 5 s on 4 vCPUs (AMD EPYC).", "BoltzTraP2, band interpolation and search for valleys (20 atoms, 8 bands, 158 irreducible k-points): 3 s on 4 vCPUs (AMD EPYC).", "Together these used 14 vCPU-minutes."]}}